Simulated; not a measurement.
{"formula": "Ca3Mg7Ir4", "space_group": "C2/m", "property": "plasma frequency and Fermi velocity", "method": {"name": "r²SCAN", "program": "The DFT code and BoltzTraP2 26.3.1", "known_error": "In our tests on 28 metals, its plasma frequencies missed the measured ones by 13% in the median and were mostly too high, most of all in the magnets Fe and FeSn, at 1.7 and 2.6 times the measured."}, "notes": ["BoltzTraP2 interpolated the bands from 574 irreducible k-points. The sums over the Fermi surface are at 300 K, without spin–orbit coupling. The plasma frequency is Drude's, unscreened. All electrons are taken to have one mean free path λ, which isn't calculated. Correlations that make electrons heavier are left out."], "structure": {"cell": {"a": 16.059, "b": 4.311, "c": 10.284, "beta": 125.7}, "sites": [["Ca", "2a", 0, 0, 0], ["Ca", "4i", 0.3063, 0, 0.289], ["Mg", "2c", 0, 0, 0.5], ["Mg", "4i", 0.1697, 0, 0.4197], ["Mg", "4i", 0.3133, 0, 0.9814], ["Mg", "4i", 0.4877, 0, 0.7246], ["Ir", "4i", 0.1029, 0, 0.812], ["Ir", "4i", 0.3284, 0, 0.7321]], "relaxed_in": "r²SCAN", "starting_structure": "a calculated one from the Alexandria database"}, "values": {"plasma_frequency_eV": 2.85, "rms_fermi_velocity_1e5_m_per_s": 4.73, "resistivity_times_mean_free_path_1e-16_ohm_m2": 31.3, "lowest_plasma_frequency_eV": 2.6, "highest_plasma_frequency_eV": 2.99, "resistivity_times_mean_free_path_along_best_axis_1e-16_ohm_m2": 27.7, "resistivity_times_mean_free_path_along_worst_axis_1e-16_ohm_m2": 40.5}, "ground_state": {"method": "r²SCAN", "program": "dft", "energy_above_hull_meV_per_atom": 69, "magnetic_order": "none"}, "notes_on_the_results": {"notes": ["The plasma frequency is 2.99 eV along b, 2.94 at 3° from c and 2.60 at 3° from the normal to the bc plane, with a root mean square of 2.85. On their own k-mesh, these sums have 0.29 states per eV and atom at the Fermi level.", "The resistivity times λ is 27.7 × 10⁻¹⁶ Ω m² along b, 28.5 at 14° from c and 40.5 at 14° from the normal to the bc plane, with a harmonic mean of 31.3."]}, "run_times": {"this_property": ["r²SCAN single point with band energies, 5 runs (14 atoms, 160 k-points): from 9 s (bands at 85 k-points) to 58 s (bands at 320 k-points) on 16 vCPUs, summing to 3.0 min.", "BoltzTraP2, band interpolation and Boltzmann transport, 3 runs (14 atoms, 5 bands): from 3 s (85 irreducible k-points) to 4 s (574 irreducible k-points) on 4 vCPUs (Intel Xeon), summing to 10 s.", "Together these used 48 vCPU-minutes."]}}